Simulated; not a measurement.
{"formula": "W6Fe6C", "space_group": "Fd-3m", "property": "surface energy and work function", "of": {"face": "(1 1 1)", "terminations": ["3 W, with Fe at 0.45 Å beneath it as cut", "C, with 3 Fe at 1.07 Å beneath it as cut"]}, "method": {"name": "r²SCAN on a slab", "program": "dft", "known_error": "In our r²SCAN tests on four faces of Fe and Ni, work functions were 0.25 to 1.0 eV too low, and Fe's mean surface energy matched measurement; other magnets' are untested."}, "notes": ["The slab was started in the crystal's magnetic order, and no other was tried at the face.", "The surface stress is rough: in our test on one face of a metal, it went from 0.8 to 1.9 N/m with the mesh and the thickness.", "The moments are sizes, for each element's outermost atoms, however deep those lie. Each is within a sphere whose radius is about 0.4 of its atom's shortest bond, so a change in that bond at the face changes the value by that alone.", "The cut breaks 28.5 W–Fe (2.64 to 2.78 Å), 22.8 W–W (2.89 to 3.04 Å), 5.7 Fe–Fe (2.37 Å) and 5.7 W–C (2.15 Å) bonds per nm², for the two new faces together.", "The slab's two sides differ, so its energy and stress are their means, and any pair of numbers is in the order of the terminations.", "The slab is bare and stoichiometric. A learned potential (PET-OMat) chose its cut and starting positions, from which r²SCAN relaxed it, with its middle held. A reconstruction may have been missed, and no other thickness was tried.", "The values leave out spin–orbit coupling.", "The remaining notes are on the crystal's structure and ground state.", "r²SCAN puts the magnetic metals Cr, Fe and Co too low in energy beside many of their compounds, so one that has been made can seem unstable, most of all where that element is among its competing phases.", "r²SCAN can give a metal moments that are too large, or that the real one lacks, and can choose the wrong order."], "structure": {"origin_choice": 2, "cell": {"a": 11.018}, "sites": [["W", "48f", 0.4301, 0.125, 0.125], ["Fe", "16c", 0, 0, 0], ["Fe", "32e", 0.2065, 0.2065, 0.2065], ["C", "8b", 0.375, 0.375, 0.375]], "relaxed_in": "r²SCAN", "starting_structure": "a measured one from the Crystallography Open Database", "slab": {"atoms": 52, "thickness_A": 12.7, "surface_cell": {"a": 7.79, "b": 7.79, "gamma": 120.0}}}, "values": {"mean_surface_energy_J_per_m2": 3.36, "work_function_eV": [4.59, 4.32], "mean_tensile_surface_stress_averaged_over_directions_N_per_m": 2.6, "outer_atoms_move_out_from_slab_middle_A": [{"W": -0.18}, {"C": -0.44}], "moment_within_spheres_of_topmost_atoms_μB": [{"Fe": 3.05}, {"Fe": 3.04}], "their_moment_within_spheres_in_the_crystal_μB": [{"Fe": 2.32}, {"Fe": 2.59}]}, "ground_state": {"method": "r²SCAN", "program": "dft", "energy_above_hull_meV_per_atom": 76, "magnetic_order": "ferromagnetic"}, "notes_on_the_results": {"notes": ["Another cut of this face gives 3.19 J/m², as the mean of its two sides."]}, "run_times": {"this_property": ["The learned potential PET-OMat, first guess at the structure, which DFT may not use (26 atoms): 7 s on 4 vCPUs (Intel Xeon).", "The learned potential PET-OMat, screening and relaxations of candidate slabs, 3 runs (at most 96 atoms): from 35 s (1 face) to 66 s (3 faces) on 16 vCPUs, summing to 2.6 min.", "r²SCAN relaxation in a fixed cell, 6 runs (spin-polarised, cell with vacuum): from 1.7 min (52 atoms, 25 k-points, 7 steps) to 6.5 min (78 atoms, 20 k-points, 7 steps) on 16 vCPUs, summing to 23 min.", "r²SCAN single point, 9 runs (spin-polarised): from 81 s (26 atoms, 539 k-points) to 5.5 min (26 atoms, 595 k-points) on 16 vCPUs, summing to 26 min.", "Together these used 14 vCPU-hours.", "These runs were for 6 cuts of its faces together."]}}